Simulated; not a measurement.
{"formula": "Ni3CuAl4", "space_group": "P4/mmm", "property": "relaxed structure and formation energy", "method": {"name": "r²SCAN", "program": "dft", "known_error": "On alloys and other crystals with few anions or none in our tests, it missed measured formation enthalpies by 0.05 eV per atom and volumes by 1.5% on average. Its competing phases and elements may have used one too. Put on one zero, their energies agreed within 0.13 meV per atom in nine of ten, but about one magnetic run in fifty ended in another state."}, "notes": ["A learned potential took the relaxation's first steps, and DFT finished it. No distortion of lower symmetry was looked for, except any that an order of spins or orbitals brings, so the crystal may be unstable against one.", "The hull is built from a list of measured and predicted phases of these elements, in the same method. Most of those were relaxed by a learned potential and then loosely by DFT, which in a few left the potential's cell as it was.", "In our tests the cohesive energies of 22 transition metals missed by 0.4 eV per atom on average, and a compound carries its elements' errors in proportion.", "The states at the Fermi level are averaged over about 0.1 eV.", "A label such as Ni1 counts that element's sites, in the structure's order.", "The formation energy is relative to ferromagnetic fcc Ni, fcc Cu and fcc Al.", "Our list of phases has no other structure of this formula, so none was compared."], "structure": {"cell": {"a": 2.883, "c": 11.552}, "sites": [["Ni", "1a", 0, 0, 0], ["Ni", "2g", 0, 0, 0.2466], ["Cu", "1b", 0, 0, 0.5], ["Al", "2h", 0.5, 0.5, 0.1225], ["Al", "2h", 0.5, 0.5, 0.3665]], "relaxed_in": "r²SCAN", "before_relaxation": {"source": "a calculated one from the Alexandria database", "space_group": "P4/mmm", "cell": {"a": 2.904, "c": 11.73}, "sites": [["Ni", "1a", 0, 0, 0], ["Ni", "2g", 0, 0, 0.2458], ["Cu", "1b", 0, 0, 0.5], ["Al", "2h", 0.5, 0.5, 0.1216], ["Al", "2h", 0.5, 0.5, 0.3648]]}}, "values": {"formation_energy_eV_per_atom": -0.573, "energy_above_hull_meV_per_atom": 11, "cohesive_energy_eV_per_atom": 4.6, "band_gap_eV": 0.0, "states_at_fermi_level_per_eV_per_atom": 0.31, "unenhanced_sommerfeld_coefficient_mJ_per_K2_per_mol_of_atoms": 0.73, "density_g_per_cm3": 6.01, "volume_Å3_per_atom": 12.01, "magnetic_order": "none", "dimensions_of_bonding": 3, "is_polar": false, "nearest_neighbours_Å": {"Ni–Al": 2.46, "Cu–Al": 2.56}, "neighbours": {"Ni1": "8 Al at 2.48 Å and 6 Ni (2 at 2.85 and 4 at 2.88 Å)", "Ni2": "8 Al (4 at 2.46 and 4 at 2.49 Å), 5 Ni (1 at 2.85 and 4 at 2.88 Å) and 1 Cu at 2.93 Å", "Cu": "8 Al at 2.56 Å, 4 Cu at 2.88 Å and 2 Ni at 2.93 Å", "Al1": "8 Ni (4 at 2.48 and 4 at 2.49 Å) and 6 Al (1 at 2.82, 1 at 2.83 and 4 at 2.88 Å)", "Al2": "4 Ni at 2.46 Å, 4 Cu at 2.56 Å and 5 Al (1 at 2.82 and 4 at 2.88 Å)"}, "lowest_mixture_of_other_formulas": [{"formula": "Ni3Al4", "space_group": "Ia-3d", "share_of_atoms": 0.486, "formation_energy_eV_per_atom": -0.654, "structure_is_from": "the Materials Project"}, {"formula": "NiAl", "space_group": "Pm-3m", "share_of_atoms": 0.333, "formation_energy_eV_per_atom": -0.676, "structure_is_from": "the Materials Project"}, {"formula": "Cu9Al4", "space_group": "P-43m", "share_of_atoms": 0.181, "formation_energy_eV_per_atom": -0.23, "structure_is_from": "the Materials Project"}], "energy_above_that_mixture_meV_per_atom": 11}, "notes_on_the_results": {"notes": ["The relaxed crystal is itself among the listed phases, one from Alexandria.", "No lower state came from starting with parallel spins."]}, "run_times": {"relaxation_and_ground_state": ["The learned potential PET-OMat, first guess at the structure, which DFT may not use (8 atoms): 8 s on 4 vCPUs (AMD EPYC).", "r²SCAN single point, 5 runs (8 atoms): from 8 s (98 k-points, spin-polarised) to 14 s (864 k-points) on 4 vCPUs (AMD EPYC), summing to 51 s.", "r²SCAN relaxation (8 atoms, 392 k-points, 5 steps): 14 s on 4 vCPUs (AMD EPYC).", "r²SCAN relaxation (8 atoms, 864 k-points, 5 steps): 10 s on 16 vCPUs (AMD EPYC).", "r²SCAN single point with band energies (8 atoms, 484 k-points, bands at 207 k-points): 21 s on 4 vCPUs (AMD EPYC).", "Together these used 8.9 vCPU-minutes."]}}